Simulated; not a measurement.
{"reaction": "BMe3(OH2) → BMe3 + H2O", "what": "Loss of OH2 from aquatrimethylboron as a neutral molecule, in the gas", "ligands": {"Me": "methyl", "OH2": "aqua"}, "about": "Each species is calculated as one uncharged molecule in vacuum, in its lowest form found, whatever its form in a real solid, liquid or vapour. Molecules are chosen to fill series, and some have never been made.", "series": ["Loss of OH2 from MMe3(OH2) as a neutral molecule, in the gas", "Loss of L from BMe3L as a neutral molecule, in the gas", "Loss of OH2 from B(OH2)Z3 as a neutral molecule, in the gas"], "method": {"program": "The DFT code, in Gaussian basis sets, with all electrons and scalar relativity (X2C).", "structures": "Shapes, conformers and spins were searched with the learned potential OrbMol-v2. The lowest few of each spin were then relaxed in PBE0-D3(BJ), which also gave the harmonic vibrations. That used x2c-TZVPPall on C and H, and the energies' basis on other atoms.", "energies": "Single points on those structures, each with a search for lower electronic states, in x2c-TZVPPall (quadruple zeta from K on) with added diffuse functions, and with no counterpoise correction. Open shells are unrestricted, and so is a singlet where that lowers it. Each species has the spin that is lowest in ωB97M-V, which is the main method. ωB97M(2) is a double hybrid.", "CCSD(T)": "On restricted Hartree–Fock orbitals, in x2c-TZVPPall, plus MP2's change on going to x2c-QZVPPall with added diffuse functions. Hf to Hg instead have cc-pwCVTZ-PP and cc-pwCVQZ-PP, with core potentials. The valence is correlated, with any shells just under it, and the rest is frozen. It isn't extrapolated to a complete basis.", "thermal_terms": "An ideal gas at 1 bar, of rigid rotors with PBE0-D3(BJ)'s unscaled harmonic vibrations. The entropy of modes under about 100 cm⁻¹ is damped by Grimme's formula. Only one conformer counts, so entropies and free energies of floppy molecules are rough. All the methods share these terms, and the spin–orbit shift.", "charges_and_bond_orders": "Intrinsic charges and spin populations come from the DFT code's own form of intrinsic atomic orbitals, and bond orders are Wiberg–Mayer indices in similar orbitals.", "spin_orbit_coupling": "Only degenerate radicals' first-order lowering is counted, from their PBE0 orbitals, or for a free atom from the DFT code's built-in PBE atom."}, "check_against_measurements": "On 25 measured binding enthalpies of neutral ligands (mostly CO on transition metals, and amines and ethers on group 13), ωB97M-V is off by a mean of 13 kJ/mol (12%), and misses the marks that were set beforehand. Its changes between like molecules are 52% off, and 23 of the 27 clear ones have the right sign. The other methods' mean errors are PBE0-D3(BJ) 14% (a miss), r²SCAN-D4 17% (a miss), ωB97M(2) 27% (a miss), CCSD(T) 9.9% on 18. CCSD(T)'s leaves out 2 cases with a free Cu atom or opposed spins, withheld by a rule made after this check showed that such values can be far off.", "check_of_the_search": "Of 139 random reactions that were searched again, with 2.5 times the effort and other random starts, 0 of 263 species and 2 of 32 saddles came out over 4 kJ/mol lower. The largest fall in a barrier was 41 kJ/mol (13%). The reaction enthalpies moved by a mean of 0.1 kJ/mol (0.04%). That leaves out 1 whose repeat hadn't ended.", "products_less_reactants": {"enthalpy_at_298_K_kJ_per_mol": {"ωB97M-V": 7.9, "PBE0-D3(BJ)": 7.7, "r²SCAN-D4": 9.1, "ωB97M(2)": 8.3, "CCSD(T)": 8.8}, "agreement": "The 5 values agree on its sign. They span 1 kJ/mol, or 17% of ωB97M-V's.", "its_parts_kJ_per_mol": {"ωB97M-V electronic energy": 17.1, "spin–orbit shift": 0.0, "PBE0-D3(BJ) zero-point energy": -14.3, "heating to 298 K": 5.1}, "PBE0-D3(BJ)_entropy_at_298_K_J_per_mol_K": 146, "ωB97M-V_Gibbs_energy_at_1_bar_kJ_per_mol": {"298 K": -36, "500 K": -63, "700 K": -90}, "D3(BJ)_dispersion's_part_of_PBE0's_value_kJ_per_mol": 7.5}, "the_broken_bond_in_PBE0-D3(BJ)": {"ligand": "OH2", "distances_Å": {"B–O": 1.843}, "bond_order": 0.41, "relaxed_force_constant_N_per_m": 26, "ligand's_intrinsic_charge_e": 0.25, "ligand's_Bader_charge_e": 0.06, "electronic_energy_to_part_the_unrelaxed_fragments_kJ_per_mol": 50, "their_relaxation_afterwards_kJ_per_mol": {"the rest": -33, "the ligand": 0}}, "ceilings_on_the_rate": {"method": "A rough ceiling, as no path was searched: the equilibrium constant, times the rate at which the two products would rejoin if every collision of hard spheres 5 Å across did so, and at most kT/h. A barrier to rejoining, a change of spin or the need to line up makes the real rate lower, perhaps by powers of ten. It's the forward rate alone, in the high-pressure limit, so a small molecule at a reactor's pressure can be far slower, and a surface far faster. The rates aren't checked against measurements, and an error of 10 kJ/mol changes one 8-fold at 300 °C. The methods share their entropies, whose error can be tenfold too, and isn't in the spread.", "200 °C": "In every method it's at the cap that kT/h sets, 10^13.0 per s, so the energies don't limit it.", "300 °C": "In every method it's at the cap that kT/h sets, 10^13.1 per s, so the energies don't limit it.", "400 °C": "In every method it's at the cap that kT/h sets, 10^13.1 per s, so the energies don't limit it."}, "species": [{"species": "BMe3(OH2)", "name": "aquatrimethylboron", "formula": "C3H11BO", "spin": "singlet", "starts_relaxed": {"by the learned potential": 40, "by DFT, until clearly higher": 2}, "in_PBE0-D3(BJ)": {"bonds_to_the_centre": [{"ligand": "Me", "count": 3, "distances_Å": {"B–C": 1.601}, "bond_order": 0.98, "relaxed_force_constant_N_per_m": 316, "ligand's_intrinsic_charge_e": -0.19}, {"ligand": "OH2", "count": 1, "distances_Å": {"B–O": 1.843}, "bond_order": 0.41, "relaxed_force_constant_N_per_m": 26, "ligand's_intrinsic_charge_e": 0.25}], "angles_degrees": {"C–B–C": [116, 117], "C–B–O": [100, 102]}, "centre's_charge_e": {"intrinsic": 0.31, "Bader": 2.0}, "dipole_moment_D": 3.17, "highest_filled_level_eV": -7.78, "orbital_gap_eV": 7.02, "zero_point_energy_kJ_per_mol": 366.4, "entropy_at_298_K_J_per_mol_K": 365, "strongest_harmonic_infrared_bands_[cm⁻¹,km/mol]": [[579, 233], [1328, 167], [1628, 96], [3083, 116], [3913, 84]], "atoms_Å": "B 0.000 0.000 0.000; C -1.495 0.107 0.561; H -2.178 0.249 -0.283; H -1.660 0.962 1.227; H -1.842 -0.796 1.078; C 0.374 -1.346 -0.767; H -0.134 -1.352 -1.737; H 0.045 -2.256 -0.252; H 1.444 -1.442 -0.973; C 0.654 1.351 -0.538; H 0.508 2.209 0.128; H 1.725 1.259 -0.741; H 0.176 1.623 -1.485; O 0.966 -0.231 1.552; H 0.599 -1.006 1.988; H 0.757 0.520 2.115"}}, {"species": "BMe3", "name": "trimethylborane", "formula": "C3H9B", "spin": "singlet", "starts_relaxed": {"by the learned potential": 16, "by DFT, until clearly higher": 1}, "in_PBE0-D3(BJ)": {"bonds_to_the_centre": [{"ligand": "Me", "count": 3, "distances_Å": {"B–C": 1.568}, "bond_order": 1.03, "relaxed_force_constant_N_per_m": 368, "ligand's_intrinsic_charge_e": -0.14}], "angles_degrees": {"C–B–C": [120]}, "centre's_charge_e": {"intrinsic": 0.41, "Bader": 2.01}, "dipole_moment_D": 0.0, "highest_filled_level_eV": -8.5, "orbital_gap_eV": 8.29, "zero_point_energy_kJ_per_mol": 295.4, "entropy_at_298_K_J_per_mol_K": 322, "strongest_harmonic_infrared_bands_[cm⁻¹,km/mol]": [[985, 27], [1180, 108], [1324, 262], [3081, 29], [3124, 89]], "atoms_Å": "B 0.000 0.000 0.000; C 1.081 -0.205 -1.118; H 1.787 0.635 -1.079; H 0.628 -0.141 -2.113; H 1.655 -1.131 -1.052; C -0.105 -1.022 1.185; H 0.853 -1.059 1.718; H -0.892 -0.817 1.913; H -0.245 -2.036 0.796; C -0.974 1.227 -0.068; H -1.012 1.754 0.891; H -1.993 0.848 -0.220; H -0.764 1.949 -0.860"}}, {"species": "H2O", "name": "water", "formula": "H2O", "smiles": "O", "spin": "singlet"}], "run_times": ["search over shapes, conformers and spins, with the learned potential OrbMol-v2, 3 runs (3 to 16 atoms): 13 to 44 s each on 4 vCPUs (AMD EPYC).", "PBE0-D3(BJ) relaxations and vibrations, in the DFT code, 3 runs (3 to 16 atoms): 7 to 101 s each on 4 vCPUs (AMD EPYC).", "single points in four functionals, with PBE0's charges and bond orders, in the DFT code, 3 runs (3 to 16 atoms): 13 to 102 s each on 4 vCPUs (AMD EPYC).", "CCSD(T) in a triple-zeta basis, and MP2 in a quadruple-zeta one, in the DFT code (16 atoms): 47 s on 16 vCPUs (AMD EPYC).", "CCSD(T) in a triple-zeta basis, and MP2 in a quadruple-zeta one, in the DFT code (13 atoms): 21 s on 8 vCPUs (AMD EPYC).", "CCSD(T) in a triple-zeta basis, and MP2 in a quadruple-zeta one, in the DFT code (3 atoms): 3 s on 4 vCPUs (AMD EPYC).", "PBE0-D3(BJ) single points of the two unrelaxed fragments, in the DFT code (13 atoms): 5 s on 4 vCPUs (AMD EPYC)."]}